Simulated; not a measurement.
{"formula": "Sr2Ti3O8", "space_group": "C2/m", "property": "point defect", "of": {"defect": "Nb on Ti's site", "site": ["Ti", "4h", 0, 0.2652, 0.5]}, "method": {"name": "DD-RSH-CAM supercell at one k-point, with the atoms held where r²SCAN left them after a search in PBEsol, and corrected for its size", "program": "Our DFT code for the hybrid's energies, with VASP 6.6.1 for the search and the defect's orbitals, our DFT code for the band gap and the permittivities, and pydefect 0.10.1 for the correction", "known_error": "Seventeen donors' levels were 0.19 eV from measured ones on average, but the six deeper than 0.1 eV were 0.4 off and the worst 1.7. Those checks against measurement, and any on this hybrid's levels in the notes, took its energies from VASP, and weren't repeated with our DFT code's, which are used here."}, "notes": ["Charges from +1 to −1 were calculated, in a supercell of 65 atoms whose images lie 9.5 Å apart. There, at one mean-value k-point, away from Γ, VASP relaxed nine defect structures with PBEsol, and then, with r²SCAN, the best at each charge that the defect held. A relaxation stops, often at its first step in the second functional, once it is predicted to gain under 4 meV more in the first or 8 meV in the second, and that gain is counted. One that runs out of steps may have up to 50 meV left. The size correction (after Kumagai and Oba) uses a static permittivity of 11 to 181 by axis. Of two sites it is on the one that is lowest at a charge of +1, by 0.05 eV in PBEsol. Its other charges were started only there, and on another site its levels may differ.", "Only the nearest neighbours are listed, so longer bonds may be left out.", "The remaining notes are on the crystal's structure and ground state.", "In a wide-gap oxide of Ti, V, Nb, Ta, Mo or W, the gap in r²SCAN is typically 0 to 15% below the measured edge of absorption, by our tests."], "caution": "Some of these results are doubtful; see the notes after them.", "structure": {"cell": {"a": 11.724, "b": 6.137, "c": 5.12, "beta": 110.07}, "sites": [["Sr", "4i", 0.2758, 0, 0.832], ["Ti", "2a", 0, 0, 0], ["Ti", "4h", 0, 0.2652, 0.5], ["O", "4i", 0.0947, 0, 0.3994], ["O", "4i", 0.3988, 0, 0.5316], ["O", "8j", 0.0961, 0.2176, 0.8861]], "relaxed_in": "r²SCAN", "starting_structure": "a calculated one, made by putting other elements into a structure from the Materials Project or the Crystallography Open Database and relaxing it with the learned potential PET-OMat"}, "values": {"host_band_gap_eV": 6.02, "stable_charges": [1, 0], "further_charges_may_be_stable": true, "transition_levels": [{"charges": "+1/0", "above_valence_band_eV": 4.61, "below_conduction_band_eV": 1.41}]}, "ground_state": {"method": "r²SCAN", "program": "our DFT code", "energy_above_hull_meV_per_atom": 46, "magnetic_order": "none"}, "notes_on_the_results": {"notes": ["VASP then ran DD-RSH-CAM on four of the defect's structures and on the perfect cell, with the atoms held. Those are the states that were stable in r²SCAN or might become so, and the hybrid hasn't tested any other charge. The valence-band top is the perfect cell's highest level, moved by r²SCAN's step from its k-point to the true top, and the gap of 6.0 eV is DD-RSH-CAM's by our DFT code. DD-RSH-CAM's share of exact exchange falls from 100% at short range to 23% at long range, which is the inverse of the crystal's electronic permittivity, and is half way between at 0.3 Å. Where a band edge is made of d levels whose shell isn't full, DD-RSH-CAM's gap can be far too wide: by 1 to 3 eV in the monoxides from MnO to NiO (Liu et al., 2020, J. Phys.: Condens. Matter 32, 015502). In our tests it is 0.7 eV too wide in TiO₂, whose shell is empty, and in LiCoO₂, whose cobalt has no moment, it is 6.5 eV where HSE06 gives 4.2. Our DFT code then ran each of VASP's DD-RSH-CAM supercells again, with its own PAW files, starting from VASP's spins, and sought no other spin. The hybrid's energies and forces, the potentials for its size corrections and the perfect cell's levels are all our DFT code's. VASP's runs give only the shapes and heights of the defect's orbitals, which decide whether a state counts, and the atoms' shares of the spin.", "As the Fermi level rises through the gap, the defect's charge goes from +1 to 0. (+1/0) lies 4.61 eV above the valence-band top and 1.41 eV below the conduction-band bottom. No negative state was found to be stable in the gap (but no starting structure put a second electron into the first one's distortion).", "At a charge of +1, it has 6 O at 1.96 to 2.13 Å, where Ti had 6 O at 1.91 to 2.13 Å. At a charge of 0, with one unpaired electron and 85% of the atoms' spin on one Ti, it has 6 O at 1.94 to 2.23 Å, where Ti had 6 O at 1.91 to 2.13 Å.", "At a charge of 0, DD-RSH-CAM leaves a force of 1.8 eV/Å, net of any in the perfect cell, on an atom, so that state might gain up to some tenths of an eV by relaxing. With self-interaction taken out, the study in r²SCAN traps an electron 0.84 eV from the conduction-band bottom, at a charge of 0. Methods can differ by half an eV or more on such a carrier, even on one structure.", "Where Nb has a partly filled d or f shell, its levels are less sure, since its structures and spins are r²SCAN's, and a hybrid too can misplace such a shell. At a charge of −1 the extra electrons spread widely from each of the search's usual starting structures that settled in PBEsol, whose conduction band lies too low. A DX centre isn't ruled out."]}, "run_times": {"this_property": ["Our DFT code, r²SCAN DFPT permittivity and Born charges with their ground state (13 atoms, 60 k-points, further k-points of its own for the field's response): 12 s on 16 vCPUs (AMD EPYC).", "Our DFT code, RPA@r²SCAN dielectric matrix at one q-point with its ground state (13 atoms, 4 k-points, 722 empty bands, 150 eV screening cutoff): 10 s on 16 vCPUs (AMD EPYC).", "Our DFT code, DD-RSH-CAM single point (13 atoms, 30 k-points): 28 s on 16 vCPUs (AMD EPYC).", "Our DFT code, DD-RSH-CAM's screened stand-in single point with band energies (13 atoms, 30 k-points, bands at 10 k-points): 78 s on 16 vCPUs (AMD EPYC).", "Our DFT code, r²SCAN single point (13 atoms, 60 k-points): 4 s on 4 vCPUs (AMD EPYC).", "Our DFT code, HSE06 single point with band energies (13 atoms, 30 k-points, bands at 10 k-points): 75 s on 16 vCPUs (AMD EPYC).", "Our DFT code, r²SCAN single point with band energies (13 atoms, 135 k-points, bands at 4 k-points): 9 s on 4 vCPUs (AMD EPYC).", "Our DFT code, r²SCAN DFPT Γ-point phonons, permittivity and Born charges with their ground state (13 atoms, 60 k-points, further k-points of its own for the field's response): 26 s on 16 vCPUs (AMD EPYC).", "Our DFT code, r²SCAN DFPT Γ-point phonons with their ground state (13 atoms, 216 k-points): 36 s on 16 vCPUs (AMD EPYC).", "pydefect, finite-size charge corrections, 21 runs: 2 to 4 s each on 4 vCPUs, summing to 52 s.", "Our DFT code, DD-RSH-CAM single point of a supercell, 5 runs (65 atoms, 1 k-point): from 4.2 min to 13 min (spin-polarised) on 4 vCPUs (Intel Xeon), summing to 40 min.", "Its runs, timed or not, include those on the perfect crystal, and the semilocal search for the defect's structures."]}}